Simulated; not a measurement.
{"formula": "Li2AlO(BO3)", "space_group": "P2_1/c", "property": "refractive index and optical absorption", "method": {"name": "r²SCAN by independent particles, moved to HSE06's gap, without excitons, local fields, phonons or spin–orbit coupling", "program": "dft", "known_error": "In our tests on 54 crystals with direct gaps over 1.2 eV, it missed the refractive index measured below the gap by 3% on average, while Abbe numbers were about a quarter too high, and absorption near the edge was often only half the measured."}, "notes": ["The onsets share the error of HSE06's gap. In our tests on 19 crystals other than halides to which it gave over 6 eV, HSE06 missed the measured gap, mostly an edge of absorption, by 0.65 eV on average, and was usually too narrow.", "The remaining notes are on the crystal's structure and ground state.", "The gap in r²SCAN is typically 20 to 30% too narrow, by our tests."], "values": {"refractive_index_at_long_wavelengths": 1.55, "electronic_permittivity": 2.41, "refractive_index_at_589_nm": 1.56, "refractive_index_at_589_nm_by_polarisation": {"at 41° from a": 1.54, "along b": 1.56, "at 47° from c": 1.59}, "birefringence_at_long_wavelengths": 0.053, "birefringence_at_589_nm": 0.054, "abbe_number": 74, "onset_of_direct_absorption_at_1_per_μm_eV": 7.5, "onset_above_band_gap_eV": 0.65, "onset_of_direct_absorption_at_10_per_μm_eV": 8.35, "direct_absorption_at_589_nm_per_μm": 0, "efficiency_of_an_ideal_solar_cell_0.5_μm_thick_by_direct_absorption_percent": 0.0}, "structure": {"cell": {"a": 6.282, "b": 5.049, "c": 10.27, "beta": 95.79}, "sites": [["Li", "4e", 0.1061, 0.1368, 0.2882], ["Li", "4e", 0.2257, 0.1714, 0.5721], ["Al", "4e", 0.4988, 0.6489, 0.658], ["B", "4e", 0.2013, 0.6773, 0.4409], ["O", "4e", 0.0505, 0.7022, 0.8598], ["O", "4e", 0.2642, 0.087, 0.9206], ["O", "4e", 0.3026, 0.6942, 0.0495], ["O", "4e", 0.3992, 0.1441, 0.2157]], "relaxed_in": "r²SCAN", "starting_structure": "a measured one from the Crystallography Open Database"}, "ground_state": {"method": "r²SCAN", "program": "dft", "energy_above_hull_meV_per_atom": 13, "magnetic_order": "none"}, "notes_on_the_results": {"notes": ["Every transition is moved up by 1.17 eV, which makes the least direct gap 6.90 eV, as in HSE06. The band gap in HSE06 is 6.85 eV, and without phonons nothing is absorbed between the two.", "The transition across r²SCAN's least direct gap, at Γ, is forbidden or nearly so: its Kane energy 2|p|²/m is under 0.01 eV. The first transition at that point whose mean Kane energy is 1 eV or more lies 0.58 eV higher.", "Direct absorption that is under 1 per μm, but can still matter in a thick piece, begins at the least direct gap of 6.90 eV.", "Some polarisation reaches 1 per μm at 7.46 eV, and at 7.75 eV all of them do, a spread of 0.29 eV. The first polarisation lies at 8° from c and the last nearly perpendicular to the bc plane, 90° apart.", "Up to 14 eV, the mean ε₂, smoothed, has a peak of 2.8 at 10.6 eV."]}, "run_times": {"this_property": ["HSE06 single point with band energies (32 atoms, 18 k-points, bands at 6 k-points): 20 s on 16 vCPUs (AMD EPYC).", "r²SCAN single point with independent-particle optics, 2 runs (32 atoms, 60 k-points): 10 s (1 k-point for the optics, 57 empty bands) and 2.1 min (83 empty bands) on 16 vCPUs (AMD EPYC).", "Together these used 42 vCPU-minutes."]}}